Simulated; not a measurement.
{"material": "amorphous La₈₃Hf₁₇ oxide", "nominal_atomic_percent": {"Hf": 6.58, "La": 32.11, "O": 61.32}, "how_its_cells_were_made": "The learned potential PET-MAD-S 1.6 cooled 6 melts of about 100 atoms (starting temperature 3500 to 4400 K) at 83 to 260 K/ps, with its pressure corrected to DFT's, to 45% of their starting temperature, and then to 300 K in a few ps. VASP, in r²SCAN+rVV10 without spin, then relaxed each glass's atoms and volume at 0 K. Springs kept the hot anions from pairing. So fast a quench leaves more disorder than a real glass has, and the composition may really crystallise or unmix.", "cell": "Number 1 of 6. One cell's values scatter about the glass's.", "atoms_in_the_cell": {"Hf": 7, "La": 32, "O": 62}, "structure": {"method": "A learned potential's quench, last relaxed in r²SCAN+rVV10 by our DFT code.", "cubic_cell_side_angstrom": 11.857, "positions_angstrom": {"Hf": [[11.77, 6.57, 3.4], [7.43, 7.91, 9.17], [5.49, 7.79, 0.69], [9.63, 3.29, 0.72], [2.09, 2.9, 4.26], [7.47, 2.6, 6.87], [0.77, 4.5, 9.94]], "La": [[5.2, 0.58, 5.12], [3.88, 11.36, 1.74], [9.51, 9.08, 2.14], [3.78, 3.45, 7.36], [1.33, 7.93, 8.32], [5.38, 3.35, 1.95], [1.33, 8.59, 0.29], [3.77, 6.01, 10.18], [9.46, 5.42, 7.71], [4.94, 1.53, 9.88], [4.47, 9.85, 10.13], [7.74, 5.85, 2.35], [6.19, 9.02, 3.83], [11.79, 0.28, 2.54], [1.48, 0.43, 10.07], [10.25, 3.52, 4.15], [10.25, 6.58, 11.46], [1.68, 9.35, 4.16], [6.95, 4.55, 10.54], [8.26, 11.46, 11.38], [2.08, 11.85, 6.81], [4.35, 9.01, 6.79], [3.45, 6.15, 3.59], [7.26, 11.15, 7.77], [10.69, 9.89, 9.18], [6.5, 5.76, 5.66], [8.07, 0.67, 3.1], [1.27, 3.59, 1.2], [10.17, 2.09, 9.28], [9.57, 8.19, 5.69], [0.77, 5.18, 6.31], [10.47, 0.13, 6.05]], "O": [[3.55, 7.8, 8.66], [2.79, 1.7, 8.6], [4.85, 7.34, 5.22], [2.35, 4.43, 11.21], [0.49, 2.44, 10.44], [11.17, 4.41, 11.62], [10.13, 1.17, 4.04], [10.18, 11.75, 10.22], [6.08, 10.41, 5.88], [5.94, 1.36, 7.62], [5.89, 5.02, 3.54], [4.99, 4.25, 9.22], [10.19, 6.51, 2.11], [8.23, 10.24, 3.76], [0.57, 6.56, 10.35], [4.63, 7.83, 2.47], [1.61, 10.41, 1.83], [5.82, 3.67, 6.31], [1.84, 1.63, 2.63], [5.84, 2.75, 11.66], [7.83, 7.29, 4.31], [3.47, 0.09, 11.25], [5.43, 9.92, 0.64], [3.74, 10.95, 8.2], [1.45, 6.95, 4.9], [11.11, 2.48, 1.8], [2.8, 4.47, 5.4], [10.66, 5.85, 5.09], [0.58, 4.59, 3.31], [5.57, 1.0, 2.79], [8.48, 9.43, 9.88], [7.41, 8.05, 1.5], [0.07, 0.12, 7.98], [7.44, 1.29, 5.25], [6.41, 11.61, 10.01], [8.59, 4.97, 0.31], [9.52, 11.41, 1.54], [8.47, 3.25, 2.42], [2.06, 5.15, 8.41], [10.82, 8.79, 0.1], [1.98, 9.44, 6.53], [3.22, 3.9, 2.7], [8.57, 4.05, 5.87], [8.16, 3.59, 8.62], [6.07, 9.2, 8.44], [7.79, 7.16, 7.28], [8.83, 2.08, 11.29], [11.13, 8.55, 3.85], [3.17, 1.74, 5.48], [8.94, 1.19, 7.53], [11.28, 4.16, 8.4], [1.17, 9.71, 9.92], [5.73, 5.68, 0.75], [6.05, 7.29, 10.46], [9.48, 10.12, 7.05], [1.43, 7.21, 2.21], [3.61, 7.97, 11.6], [0.55, 11.34, 4.75], [0.41, 2.88, 5.4], [3.91, 10.53, 4.05], [10.98, 7.44, 7.55], [8.66, 6.34, 9.73]]}}, "density": {"method": "The volume that VASP's r²SCAN+rVV10 gave after the learned potential's quench.", "known_error": "It was 4% from the measured density (root mean square) in 45 oxide glasses and dense films.", "g_per_cm3": 6.66}, "thermal_conductivity": {"method": "Calculated by the harmonic theory of Allen and Feldman, in r²SCAN+rVV10 without spin, by our plane-wave PAW DFT code. That relaxed the cell's atoms again at its volume, to 0.003 eV/Å, and found its force constants by perturbation theory, at 500 eV and Γ. They were interpolated to 4×4×4 wavevectors, with the long-ranged forces of the Born charges. A mode's diffusivity sums its couplings to the others by the heat flux, and we gave that sum's delta function a Gaussian's standard deviation of 0.81 meV, which is four spacings of the lower half of the modes. The modes have Bose–Einstein statistics, and the structure is frozen at every temperature. Anharmonicity, the long free paths of sound waves, any electrons' heat and a film's interfaces are left out.", "known_error": "It usually reads low, and it failed its check on films. For about 55 bulk oxide glasses at room temperature, it gave a median 0.8 of the measured value, and 0.65 to 1.1 for eight in ten. About a quarter of those were measured as diffusivities, which we multiplied by our own heat capacities. For 19 oxide and nitride films the median was 0.8 too, but that range was 0.5 to 1.6, and it predicted the changes between one laboratory's films no better than assuming none. In–Zn and In–Ga–Zn oxides read 0.45 to 0.75, and no oxide of Hf or Zr could be checked. Other temperatures are nearly unchecked, and the cold values can be much lower still, as Si₃N₄'s was at 100 K.", "cautions": ["Some of these results are doubtful; see the notes after them."], "at_300_k_w_per_m_k": 0.717, "along_x_y_and_z_at_300_k_w_per_m_k": [0.726, 0.714, 0.712], "by_temperature_w_per_m_k": {"100 K": 0.438, "150 K": 0.559, "200 K": 0.636, "250 K": 0.685, "300 K": 0.717, "400 K": 0.755, "500 K": 0.774, "600 K": 0.785}, "notes_on_the_results": {"cautions": ["In this cell, some interpolated modes away from Γ are imaginary, and are left out."]}}, "dielectric_response": {"method": "Perturbation theory in r²SCAN+rVV10 by our DFT code, on a shifted 2×2×2 mesh, with the ions' part from the harmonic modes at Γ. One soft mode can dominate that part in a cell.", "known_error": "These weren't themselves checked against measurements. In 356 oxide cells both constants were a median 2% above those of a method in VASP, whose static constant erred by about 25% against measured oxides. That one was 1.6 to 1.8 times too high for five of nine films with much La or Zr, and only 0.4 to 0.6 of the four highest measured constants, those of Nb₂O₅, SrTa₂O₆, LaLuO₃ and a bismuth borate.", "electronic_dielectric_constant": 4.25, "static_dielectric_constant": 26.6, "mean_born_charges_e": {"Hf": 4.72, "La": 4.09, "O": -2.64}}, "notes_on_the_results": {"remarks": ["2 of the 6 melts showed Bragg peaks at first, and ended amorphous only when cooled again, faster."]}, "run_times": ["r²SCAN+rVV10 relaxation, perturbation theory with a field and Allen–Feldman sums in our DFT code (101 atoms): 809 s on 16 vCPUs (AMD EPYC)."]}